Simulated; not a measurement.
{"formula": "BaPd2S4", "space_group": "P2_1/m", "property": "phonon spectrum", "method": {"name": "harmonic phonons by finite displacements in r²SCAN", "program": "The DFT code for the forces and phonopy 4.13 for the interpolation, with our own scripts for the force constants and sums", "known_error": "In our tests of r²SCAN on insulators without moments, the highest optical frequency at Γ, without any longitudinal shift, was typically 1.3% from the measured one (91 crystals) and the entropy at 298 K 1.2% (62), with nine in ten within about 6 and 4%, but one soft polar mode was 30% too low."}, "notes": ["The force constants are from frozen waves at 8 distinct wavevectors, on a superlattice that is at least 13 Å across.", "The LO–TO splitting is from Born charges and ε∞ found by perturbation theory with r²SCAN.", "The optical frequencies at Γ are without the shift of the longitudinal modes.", "The sums over the modes are given whether or not the crystal survives to each temperature, and leave out anharmonicity and thermal expansion.", "An instability between the calculated wavevectors could be missed, as could a weak one to a uniform strain.", "The Debye temperature is that of a Debye spectrum with the same mean frequency, and can lie far from the usual one, which rests on the sound waves.", "The dispersion's lines are in the reciprocal axes of the conventional cell, and run from Γ up to the wave that doubles the primitive cell. A point with * is interpolated, which is least sure for the lowest branches, and can make a real mode imaginary. At ζ = 0 the longitudinal modes have their shift for that direction.", "Wavevectors q are in the reciprocal axes of the conventional cell."], "structure": {"cell": {"a": 6.753, "b": 6.82, "c": 7.269, "beta": 110.05}, "sites": [["Ba", "2e", 0.285, 0.25, 0.4945], ["Pd", "2a", 0, 0, 0], ["Pd", "2e", 0.517, 0.25, 0.0109], ["S", "2e", 0.0263, 0.25, 0.7876], ["S", "2e", 0.7964, 0.25, 0.5094], ["S", "4f", 0.3675, 0.0046, 0.1443]], "relaxed_in": "r²SCAN", "starting_structure": "a calculated one from the Materials Project"}, "values": {"has_imaginary_modes": false, "highest_frequency_cm-1": 476, "optical_frequencies_at_gamma_cm-1": [58, 66, 69, 72, 80, 90, 96, 100, 104, 105, 115, 132, 135, 141, 142, 150, 156, 168, 173, 188, 214, 256, 258, 268, 287, 288, 292, 298, 310, 312, 325, 327, 348, 351, 355, 360, 360, 468, 469], "highest_longitudinal_frequency_at_gamma_cm-1": 476, "frequencies_at_zone_boundary_cm-1": {"q = (1/2, 0, 1/2)": [36, 53, 57, 60, 71, 71, 75, 77, 77, 90, 104, 104, 111, 122, 126, 128, 131, 144, 157, 165, 168, 174, 197, 215, 237, 275, 282, 282, 283, 289, 310, 314, 315, 317, 338, 338, 346, 352, 356, 362, 467, 472], "q = (0, 0, 1/2)": [37, 42, 49, 54, 64, 70, 76, 78, 92, 94, 98, 105, 106, 117, 131, 132, 135, 147, 154, 162, 168, 173, 188, 207, 255, 258, 267, 287, 288, 295, 299, 309, 314, 327, 331, 348, 349, 355, 360, 361, 469, 473], "q = (1/2, 0, 0)": [44, 49, 64, 66, 67, 72, 76, 81, 84, 96, 99, 101, 110, 121, 123, 125, 142, 148, 151, 160, 168, 174, 197, 206, 236, 277, 278, 283, 284, 290, 310, 314, 315, 318, 336, 340, 346, 355, 356, 363, 468, 474], "q = (0, 1/2, 0)": [46, 46, 60, 60, 70, 70, 77, 77, 90, 90, 101, 101, 104, 104, 132, 132, 150, 150, 154, 154, 158, 158, 202, 202, 265, 265, 274, 274, 296, 296, 302, 302, 312, 312, 342, 342, 350, 350, 363, 363, 468, 468], "q = (1/2, 1/2, 1/2)": [52, 52, 67, 67, 74, 74, 84, 84, 95, 95, 100, 100, 105, 105, 136, 136, 143, 143, 151, 151, 159, 159, 202, 202, 260, 260, 282, 282, 296, 296, 303, 303, 322, 322, 333, 333, 351, 351, 358, 358, 468, 468], "q = (0, 1/2, 1/2)": [53, 53, 56, 56, 69, 69, 81, 81, 86, 86, 101, 101, 107, 107, 137, 137, 147, 147, 155, 155, 158, 158, 195, 195, 263, 263, 275, 275, 297, 297, 302, 302, 313, 313, 342, 342, 350, 350, 363, 363, 470, 470], "q = (1/2, 1/2, 0)": [54, 54, 62, 62, 77, 77, 88, 88, 96, 96, 97, 97, 107, 107, 137, 137, 146, 146, 148, 148, 159, 159, 199, 199, 257, 257, 282, 282, 297, 297, 304, 304, 322, 322, 334, 334, 351, 351, 359, 359, 469, 469]}, "dispersion_cm-1": {"(ζ, 0, 0)": {"ζ = 0": [0, 0, 0, 58, 69, 72, 75, 80, 91, 96, 100, 104, 105, 115, 132, 135, 141, 147, 151, 156, 169, 173, 189, 215, 256, 258, 268, 287, 288, 292, 298, 310, 315, 325, 327, 348, 352, 355, 360, 361, 468, 474], "ζ = 1/4*": [27, 30, 50, 62, 67, 70, 75, 84, 91, 92, 98, 100, 109, 119, 126, 139, 142, 144, 154, 157, 164, 174, 193, 210, 245, 264, 277, 286, 287, 289, 305, 310, 315, 323, 329, 348, 350, 353, 358, 362, 468, 474], "ζ = 1/2": [44, 49, 64, 66, 67, 72, 76, 81, 84, 96, 99, 101, 110, 121, 123, 125, 142, 148, 151, 160, 168, 174, 197, 206, 236, 277, 278, 283, 284, 290, 310, 314, 315, 318, 336, 340, 346, 355, 356, 363, 468, 474]}, "(0, ζ, 0)": {"ζ = 0": [0, 0, 0, 65, 66, 69, 72, 80, 90, 100, 101, 105, 106, 115, 132, 135, 141, 142, 151, 162, 168, 173, 189, 214, 256, 259, 268, 287, 288, 291, 298, 310, 312, 325, 329, 348, 351, 358, 360, 360, 468, 469], "ζ = 1/4*": [23, 29, 48, 64, 68, 73, 75, 79, 86, 93, 98, 104, 111, 118, 123, 137, 138, 148, 151, 157, 164, 178, 186, 212, 258, 265, 268, 285, 290, 293, 300, 308, 309, 321, 333, 347, 350, 354, 361, 362, 468, 469], "ζ = 1/2": [46, 46, 60, 60, 70, 70, 77, 77, 90, 90, 101, 101, 104, 104, 132, 132, 150, 150, 154, 154, 158, 158, 202, 202, 265, 265, 274, 274, 296, 296, 302, 302, 312, 312, 342, 342, 350, 350, 363, 363, 468, 468]}, "(0, 0, ζ)": {"ζ = 0": [0, 0, 0, 58, 69, 69, 72, 80, 94, 96, 104, 105, 115, 115, 132, 135, 141, 144, 151, 156, 168, 173, 189, 215, 256, 258, 268, 287, 288, 294, 298, 310, 315, 325, 327, 348, 351, 355, 360, 360, 468, 473], "ζ = 1/4*": [23, 27, 42, 55, 61, 71, 72, 79, 95, 97, 104, 105, 108, 116, 131, 135, 136, 146, 152, 160, 168, 174, 188, 211, 256, 258, 267, 287, 288, 294, 298, 309, 314, 326, 329, 348, 350, 355, 360, 360, 469, 473], "ζ = 1/2": [37, 42, 49, 54, 64, 70, 76, 78, 92, 94, 98, 105, 106, 117, 131, 132, 135, 147, 154, 162, 168, 173, 188, 207, 255, 258, 267, 287, 288, 295, 299, 309, 314, 327, 331, 348, 349, 355, 360, 361, 469, 473]}}, "density_of_states": {"bin_width_cm-1": 25, "percent_of_modes": [0, 3, 11, 12, 9, 8, 8, 4, 2, 1, 5, 9, 9, 7, 8, 0, 0, 0, 5, 0]}, "mean_frequency_cm-1": 206, "mean_frequency_by_element_cm-1": {"Ba": 74, "Pd": 153, "S": 265}, "debye_temperature_of_the_mean_frequency_K": 395, "widest_gap_cm-1": 104, "branch_groups": [{"branches": 24, "range_cm-1": [0, 216], "kinetic_energy_percent": {"Pd": 41, "S": 35, "Ba": 25}}, {"branches": 16, "range_cm-1": [236, 363], "kinetic_energy_percent": {"S": 86, "Pd": 14}}, {"branches": 2, "range_cm-1": [467, 476], "kinetic_energy_percent": {"S": 100}}], "zero_point_energy_meV_per_atom": 38.3, "vibrational_free_energy_meV_per_atom": {"50 K": 38, "100 K": 34, "200 K": 16, "298 K": -12, "600 K": -139, "1000 K": -366}, "vibrational_entropy_J_per_K_mol_atoms": {"50 K": 4.0, "100 K": 11.0, "200 K": 22.9, "298 K": 31.4, "600 K": 47.9, "1000 K": 60.5}, "isochoric_heat_capacity_J_per_K_mol_atoms": {"50 K": 7.0, "100 K": 13.6, "200 K": 20.2, "298 K": 22.5, "600 K": 24.3, "1000 K": 24.7}, "isochoric_specific_heat_at_298_K_J_per_g_K": 0.33, "mean_on_site_force_constant_N_per_m": {"Ba": 50, "Pd": 195, "S": 155}, "rms_displacement_along_one_axis_at_298_K_Å": {"Ba": 0.117, "Pd": 0.092, "S": 0.101}, "rms_displacement_along_one_axis_at_0_K_Å": {"Ba": 0.043, "Pd": 0.038, "S": 0.051}, "rms_displacement_by_axis_at_298_K_Å": {"Ba": {"a": 0.114, "b": 0.124, "c": 0.107}, "Pd": {"a": 0.086, "b": 0.086, "c": 0.1}, "S": {"a": 0.098, "b": 0.102, "c": 0.104}}}, "ground_state": {"method": "r²SCAN", "program": "dft", "energy_above_hull_meV_per_atom": 0, "magnetic_order": "none"}, "notes_on_the_results": {"notes": ["The zone's boundary is listed only where a wave doubles the cell. The softest mode there has 36% of its kinetic energy on Pd, 34% on S and 30% on Ba.", "The remaining notes are on the crystal's structure and ground state.", "At its size, the gap in r²SCAN is typically 20 to 40% too narrow, by our tests, and can be under half the real one."]}, "run_times": {"this_property": ["r²SCAN single point (14 atoms, 96 k-points): 21 s on 4 vCPUs (AMD EPYC).", "r²SCAN single point, 114 runs: from 13 s (14 atoms, 96 k-points) to 58 s (28 atoms, 48 k-points) on 16 vCPUs, summing to 55 min.", "r²SCAN DFPT permittivity and Born charges with their ground state (14 atoms, 72 k-points, further k-points of its own for the field's response): 42 s on 16 vCPUs (AMD EPYC).", "phonopy, phonon spectrum and thermal properties from given force constants (14 atoms): 3 s on 4 vCPUs (AMD EPYC).", "phonopy, phonon density of states from given force constants (14 atoms): 2 s on 4 vCPUs (AMD EPYC).", "phonopy, phonon dispersion from given force constants (14 atoms): 1 s on 4 vCPUs (AMD EPYC).", "Together these used 15 vCPU-hours."]}}